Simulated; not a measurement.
{"formula": "Ac2O2(O2)", "space_group": "C2/m", "property": "effective masses", "method": {"name": "r²SCAN without spin–orbit coupling or phonons, as the bare bands' conductivity masses, averaged over each edge's carriers at 300 K", "program": "The DFT code and BoltzTraP2 26.3.1", "known_error": "In our tests against HSE06 with spin–orbit coupling, r²SCAN's mean masses were 8% off for the electrons of 12 semiconductors and 13% off for the holes of nine, which were mostly too light."}, "notes": ["A carrier's mass is the harmonic mean over directions.", "The distance to the next band is the least at one k-point, among the states within 0.1 eV of the edge.", "Spin–orbit coupling on its heavy atoms can change the masses markedly.", "Coordinates of k are in the reciprocal axes of the conventional cell.", "The remaining notes are on the crystal's structure and ground state.", "The gap in r²SCAN is typically 20 to 30% too narrow, by our tests."], "values": {"electron_mass_mₑ": 0.82, "electron_masses_by_direction_mₑ": {"at 4° from [10−1]": 0.58, "along b": 0.59, "at 6° from [101]": 3.8}, "electron_density_of_states_mass_mₑ": 1.5, "effective_density_of_conduction_states_at_300_K_per_cm3": 4.8e+19, "conduction_bottom_at": "near k = (0.16, 0, −0.31)", "distance_to_the_next_conduction_band_eV": 1.09, "hole_mass_mₑ": 2.9, "hole_masses_by_direction_mₑ": {"along b": 2.2, "at 2° from [10−1]": 2.2, "at 3° from [101]": 10}, "hole_density_of_states_mass_mₑ": 5.2, "effective_density_of_valence_states_at_300_K_per_cm3": 3e+20, "valence_top_at": "near k = (0.67, 0, 0.33)", "distance_to_the_next_valence_band_eV": 0.16}, "structure": {"cell": {"a": 7.056, "b": 4.277, "c": 6.908, "beta": 97.45}, "sites": [["Ac", "4i", 0.1999, 0, 0.2326], ["O", "4i", 0.1545, 0, 0.863], ["O", "4i", 0.4307, 0, 0.5729]], "relaxed_in": "r²SCAN", "starting_structure": "a calculated one from the Alexandria database"}, "ground_state": {"method": "r²SCAN", "program": "dft", "energy_above_hull_meV_per_atom": 0, "magnetic_order": "none"}, "run_times": {"this_property": ["r²SCAN single point with band energies, 6 runs (6 atoms, 96 k-points): from 7 s (bands at 2 k-points) to 24 s (bands at 320 k-points) on 4 vCPUs, summing to 90 s.", "BoltzTraP2, band interpolation and Boltzmann transport (6 atoms, 3 bands, 633 irreducible k-points): 9 s on 4 vCPUs (Intel Xeon).", "Together these used 6.6 vCPU-minutes."]}}